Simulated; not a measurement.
{"formula": "C3H7NO5", "space_group": "P2_1/c", "property": "Bader charges", "method": {"name": "r²SCAN+rVV10, with Bader's analysis of the density", "program": "our DFT code", "known_error": "In our tests on over 100 crystals, our DFT code's and VASP's mean charges of an element differed by 0.01 e in the median, and by about 0.3 e at most, in perchlorates, where our DFT code's match a calculation with all the electrons."}, "notes": ["Sites are numbered by element in the order of the structure's list, and are given only where an element's atoms differ by 0.05 e or more.", "A Bader charge is not an oxidation state: in a salt it's usually smaller, and in an alloy it also counts how the atoms share the space.", "Our own script averages the atoms' charges, and gives any maximum of the density on a bond between two like atoms of a non-metal or metalloid to those atoms.", "The remaining notes are on the crystal's structure and ground state.", "The gap in r²SCAN+rVV10 is typically 20 to 30% too narrow, by our tests."], "structure": {"cell": {"a": 4.078, "b": 9.04, "c": 14.17, "beta": 95.92}, "sites": [["C", "4e", -0.012, 0.2078, 0.3547], ["C", "4e", 0.1812, 0.1499, 0.844], ["C", "4e", 0.1992, 0.0689, 0.3428], ["H", "4e", 0.1337, 0.609, 0.0326], ["H", "4e", 0.2042, 0.7056, 0.2057], ["H", "4e", 0.1962, 0.2041, 0.0344], ["H", "4e", 0.2966, 0.1932, 0.1534], ["H", "4e", 0.4649, 0.6144, 0.4201], ["H", "4e", 0.4522, 0.0516, 0.7521], ["H", "4e", 0.5162, 0.1981, 0.5875], ["O", "4e", 0.152, 0.7086, 0.0591], ["O", "4e", 0.2255, 0.5229, 0.9086], ["O", "4e", 0.2205, 0.0578, 0.9072], ["O", "4e", 0.2873, 0.1399, 0.7605], ["O", "4e", 0.3188, 0.0591, 0.2641], ["N", "4e", 0.385, 0.2042, 0.0885]], "relaxed_in": "r²SCAN+rVV10", "starting_structure": "a measured one from the Crystallography Open Database"}, "values": {"mean_charges_e": {"C": 1.34, "H": 0.49, "O": -1.25, "N": -1.19}, "charges_of_unlike_sites_e": {"C1": 0.52, "C2": 1.73, "C3": 1.77, "H1": 0.62, "H2": 0.09, "H3": 0.51, "H4": 0.51, "H5": 0.52, "H6": 0.67, "H7": 0.51, "O1": -1.18, "O2": -1.28, "O3": -1.25, "O4": -1.26, "O5": -1.28}, "mean_basin_volumes_Å3": {"C": 5.2, "H": 2.7, "O": 15.9, "N": 15.9}}, "ground_state": {"method": "r²SCAN+rVV10", "program": "our DFT code", "energy_above_hull_meV_per_atom": 92, "magnetic_order": "none"}, "notes_on_the_results": {"notes": ["The remaining notes are on the crystal's structure and ground state.", "Its volume ends 7% smaller than in the measured structure from which it began. The calculation leaves out thermal and zero-point expansion."]}, "run_times": {"this_property": ["Our DFT code, r²SCAN+rVV10 single point with Bader charges (64 atoms, 84 k-points): 34 s on 16 vCPUs (AMD EPYC)."]}}